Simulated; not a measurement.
{"formula": "Y3ScZn", "space_group": "Cmcm", "property": "a calculation that gave no result", "of": {"calculation": "the spins' linear response", "settings": {"transition": "Néel", "functional": "r2SCAN"}}, "method": {"name": "the spins' linear response, for the crystal as relaxed in r²SCAN", "program": "dft"}, "caution": "The crystal's structure or ground state is in some doubt; see the notes after the results.", "structure": {"cell": {"a": 3.569, "b": 28.584, "c": 5.325}, "sites": [["Y", "4c", 0, 0.0449, 0.25], ["Y", "4c", 0, 0.6636, 0.25], ["Y", "4c", 0, 0.8729, 0.25], ["Sc", "4c", 0, 0.2665, 0.25], ["Zn", "4c", 0, 0.4587, 0.25]], "relaxed_in": "r²SCAN", "starting_structure": "a calculated one from the Alexandria database"}, "ground_state": {"method": "r²SCAN", "program": "dft", "energy_above_hull_meV_per_atom": 59, "magnetic_order": "antiferromagnetic"}, "notes_on_the_results": {"notes": ["The calculation in r²SCAN gave no ordering temperature. The response couldn't be completed, as happens where a moment dies on the finer mesh or the state is unstable, so there are no values.", "The remaining notes are on the crystal's structure and ground state.", "DFT often gives a metal weak moments that the real one lacks, so this one's may not be real.", "In its magnetic order, a distortion shifts atoms by up to 0.02 Å, which is averaged out in the structure that is given."]}, "run_times": {"this_calculation": ["r²SCAN single point (20 atoms, 40 k-points, spin-polarised, light settings): 10 s on 16 vCPUs (AMD EPYC).", "r²SCAN single point with exchange couplings, stopped by an error (20 atoms, 225 k-points, spin-polarised): 4.0 min on 32 vCPUs (AMD EPYC).", "Together these used 2.2 vCPU-hours."]}}